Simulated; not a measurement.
{"formula": "RbInCr2O8", "space_group": "C2/m", "property": "band gap", "method": {"name": "HSE06, without phonons or spin–orbit coupling, but for the values that name the coupling", "program": "dft", "known_error": "We have no test on chromates, and in our tests on 35 oxides of other early transition metals with wide gaps, HSE06 lay 1.0 eV above the measured edge of absorption on average."}, "notes": ["The chromate ion also absorbs light below this gap, by an excitation within the ion, so the gap is no edge of absorption.", "HSE06's band edges were sought on its k-mesh, at points where the ground state's bands lie at or near their edges, and where its own levels pointed to a narrower gap. So a place that symmetry doesn't fix is usually taken from those bands, and is only rough.", "Coordinates of k are in the reciprocal axes of the conventional cell."], "values": {"band_gap_eV": 3.93, "gap_type": "indirect", "valence_top_at": "zone-boundary point k = (0, 0, 0.5)", "conduction_bottom_at": "near k = (0, 0.67, 0)", "least_direct_gap_eV": 4.09, "least_direct_gap_at": "near k = (1, 0.17, 0)", "band_gap_with_spin_orbit_eV": 3.93}, "structure": {"cell": {"a": 8.822, "b": 5.66, "c": 8.187, "beta": 95.96}, "sites": [["Rb", "2a", 0, 0, 0], ["In", "2c", 0, 0, 0.5], ["Cr", "4i", 0.3807, 0, 0.704], ["O", "4i", 0.2421, 0, 0.5547], ["O", "4i", 0.3181, 0, 0.8801], ["O", "8j", 0.0138, 0.2588, 0.3116]], "relaxed_in": "r²SCAN", "starting_structure": "a calculated one from the Alexandria database"}, "ground_state": {"method": "r²SCAN", "program": "dft", "energy_above_hull_meV_per_atom": 0, "band_gap_eV": 2.82, "magnetic_order": "none"}, "notes_on_the_results": {"notes": ["Spin–orbit coupling doesn't change the gap in r²SCAN on this structure, and so is taken not to change HSE06's."]}, "run_times": {"this_property": ["HSE06 single point with band energies (12 atoms, 48 k-points, bands at 8 k-points): 16 s on 16 vCPUs (AMD EPYC).", "r²SCAN+SOC single point with band energies (12 atoms, 48 k-points, with a search for the band edges over many further k-points): 7 s on 16 vCPUs (AMD EPYC).", "Together these used 6.1 vCPU-minutes.", "Of these, the runs added for a study of the band edges with spin–orbit coupling (methods run: r²SCAN+SOC) used 1.9 vCPU-minutes.", "A calculation may also rest on runs that weren't added for it."]}}